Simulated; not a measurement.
{"formula": "Ba3YRhO6", "space_group": "R-3c", "property": "large polarons", "method": {"name": "r²SCAN, by Fröhlich's model and Feynman's solution of it, from the band masses, the Born charges and the vibrations at Γ", "program": "dft", "known_error": "In our tests on six simple semiconductors and halides, the electrons' coupling lay within 20% of the value that follows from measurements in five (listed by Devreese, arXiv:cond-mat/0004497) and was half of it in CuCl (whose measured phonon we took from memory), and holes, edges of d or f bands and compounds of Pb, Bi or Po weren't tested."}, "notes": ["Masses are in electron masses, at the polar phonons' energy from each band edge, and α is the Fröhlich coupling. The model leaves out short-range forces, which can trap a carrier whatever its α.", "Here k is in the reciprocal vectors of the cell that is given.", "The remaining notes are on the crystal's structure and ground state.", "In our tests on compounds of Rh, Ir, Pd, Pt or Au with oxygen or a halogen, the gap in r²SCAN was typically 30 to 50% narrower than HSE06's, which may itself be too wide."], "values": {"electron_frohlich_coupling": 4.0, "electron_polaron_binding_meV": 201, "electron_polaron_mass_m_e": null, "hole_frohlich_coupling": null, "hole_polaron_binding_meV": null, "hole_polaron_mass_m_e": null, "mean_longitudinal_polar_phonon_meV": 48}, "structure": {"cell": {"a": 10.295, "c": 11.566}, "sites": [["Ba", "18e", 0.3677, 0, 0.25], ["Y", "6a", 0, 0, 0.25], ["Rh", "6b", 0, 0, 0], ["O", "36f", 0.0187, 0.1684, 0.3864]], "relaxed_in": "r²SCAN", "starting_structure": "a guess, made by putting other elements into another crystal's structure, and relaxing or resizing it with learned potentials"}, "ground_state": {"method": "r²SCAN", "program": "dft", "energy_above_hull_meV_per_atom": 0, "magnetic_order": "none"}, "notes_on_the_results": {"notes": ["ε∞ is 4.74 and ε₀ is 14.9, and 1/ε∞ − 1/ε₀, as a mean over directions, is 0.144. The longitudinal polar modes that screen most lie between 23 and 70 meV.", "Electrons, at a point near k = (0.4, 0, 0.14): the conductivity mass is 2.5, and α uses ⟨√m⟩² = 2.5. Summed over the polar modes, α is 4.00, and with a mean phonon of 48 meV the length √(ħ/2mω) is 5.6 Å. The polaron is bound by 201 meV, and its mass is 7.3. With the band's anisotropy, the coupling adds to the polaron's mass, to first order, as α = 4.58 would in a round band. By direction and band, the masses run from about 1.2 to 5.5 or more, so one mass stands for them only roughly. So heavy a carrier, with so short a length, may really be a small polaron, which this model doesn't describe. The band is no ellipsoid, and by a rough estimate its warping could change the polaron's mass by over a fifth. So the polaron's mass counts as no value.", "Holes, at Γ: the conductivity mass is 3.0, and α uses ⟨√m⟩² = 2.9. Summed over the polar modes, α is 4.27, and with a mean phonon of 47 meV the length √(ħ/2mω) is 5.3 Å. The polaron is bound by 215 meV, and its mass is 9.6. With the band's anisotropy, the coupling adds to the polaron's mass, to first order, as α = 4.77 would in a round band. By direction and band, the masses run from about 1.4 to 4.8 or more, so one mass stands for them only roughly. So heavy a carrier, with so short a length, may really be a small polaron, which this model doesn't describe. None of these numbers for the holes counts as a value, since in r²SCAN another valley at a point near k = (0, 0.6, 0.75), or a flat stretch of the band, lies within 0.05 eV of their edge, and the model leaves that out.", "Each band within 0.12 eV of an edge is calculated out to 0.4 Å⁻¹ from it, and interpolated smoothly between the calculated directions. The conductivity mass is from the carriers' mean squared speed in those bands, by Boltzmann's weights. Their kT is set to two fifths of the phonons' energy, so that a parabolic band's current would be carried at that energy.", "For the coupling and the range of masses, a band is taken as a parabola in each direction, which understates α and the polaron's mass where it flattens further out. Where it doesn't reach the phonons' energy, the parabola is fitted where it comes nearest to that, and is rough. In the coupling, a split-off band counts by its Boltzmann factor at 300 K, or is left out if it's over 0.04 eV away and flat in some direction. A polaron's mass is the conductivity mass times the factor that Feynman's whole solution gives for the ellipsoid that best fits its band."]}, "run_times": {"this_property": ["r²SCAN DFPT Γ-point phonons, permittivity and Born charges with their ground state (22 atoms, 54 k-points, further k-points of its own for the field's response): 52 s on 16 vCPUs (AMD EPYC).", "r²SCAN single point with band energies, 2 runs (22 atoms, 32 k-points): 10 s (bands at 56 k-points) and 21 s (bands at 197 k-points) on 16 vCPUs (AMD EPYC).", "r²SCAN single point with band energies, 7 runs (22 atoms, 32 k-points): from 12 s (bands at 1 k-point) to 20 s (bands at 22 k-points) on 4 vCPUs (AMD EPYC), summing to 1.8 min.", "r²SCAN single point with band energies (22 atoms, 32 k-points, bands at 197 k-points): 4.0 min on 4 vCPUs (Intel Xeon).", "Together these used 45 vCPU-minutes."]}}